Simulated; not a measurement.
{"formula": "Ta2Rh2GaSb", "space_group": "I-42d", "property": "Seebeck coefficient against doping and temperature", "of": {"carriers": "electrons"}, "method": {"name": "Boltzmann equation at a constant relaxation time, on r²SCAN's bands with spin–orbit coupling", "program": "The DFT code and BoltzTraP2 26.3.1", "known_error": "In our tests on 18 doped crystals with gaps under 1 eV in r²SCAN, it missed 76 measured coefficients by 24 μV/K in the median, and nine in ten by under 100."}, "notes": ["BoltzTraP2 interpolated the bands from 101 k-points that symmetry leaves distinct, and misses further points near the edges by about 2 meV.", "In an intermetallic compound of a transition metal, HSE06 can make the gap far too wide.", "Each mass is that of one parabolic band with as many electrons and the same conductivity or Seebeck coefficient. Those are of the electrons alone, and count the undoped crystal's own among them.", "The values without an axis are for grains of all orientations side by side.", "While one sign of carrier conducts, the coefficient depends on how the relaxation time changes with energy, and not on its length. The second set of values has scattering in proportion to the density of states, which in doped crystals missed measurements by more, nearly always falling short, and sometimes had the wrong sign.", "The highest power factor is sought among the dopings of 10¹⁷ to 10²¹ per cm³ that give the coefficient the carriers' own sign, and leave the Fermi level within 0.5 eV of the gap.", "Doping only moves the Fermi level in the static crystal's bands, which is crude at 10²¹ per cm³. Phonon drag and polarons are left out, and whether the crystal can be so doped or so heated isn't calculated.", "The remaining notes are on the crystal's structure and ground state.", "In an intermetallic compound, boride, carbide or silicide of a transition metal, the gap in r²SCAN can be too wide as well as too narrow."], "caution": "Some of these results are doubtful; see the notes after them.", "structure": {"cell": {"a": 6.063, "c": 12.086}, "sites": [["Ta", "8c", 0, 0, 0.244], ["Rh", "8d", 0.2476, 0.25, 0.125], ["Ga", "4a", 0, 0, 0], ["Sb", "4b", 0, 0, 0.5]], "relaxed_in": "r²SCAN", "starting_structure": "a calculated one from the Open Quantum Materials Database"}, "values": {"net_doping_per_cm3": [1e+18, 1e+19, 1e+20, 1e+21], "seebeck_coefficient_microvolt_per_K": {"300 K": [-428, -245, -103, -22], "600 K": [-548, -352, -174, -46], "900 K": [-502, -411, -224, -75]}, "seebeck_coefficient_with_scattering_by_density_of_states_microvolt_per_K": {"300 K": [-324, -146, -50, 0], "600 K": [-449, -257, -100, -1], "900 K": [-473, -324, -146, -11]}, "seebeck_coefficient_by_axis_microvolt_per_K": {"a": {"300 K": [-420, -237, -101, -24], "600 K": [-544, -350, -175, -49], "900 K": [-500, -412, -227, -78]}, "c": {"300 K": [-468, -280, -110, -13], "600 K": [-560, -363, -172, -32], "900 K": [-506, -407, -215, -59]}}, "conductivity_over_relaxation_time_1e18_per_ohm_m_s": {"300 K": [0.076, 0.74, 6.6, 39], "600 K": [0.065, 0.64, 5.9, 36], "900 K": [0.079, 0.54, 5.1, 32]}, "conductivity_over_relaxation_time_by_axis_1e18_per_ohm_m_s": {"a": {"300 K": [0.094, 0.91, 7.6, 47], "600 K": [0.076, 0.75, 6.8, 44], "900 K": [0.093, 0.64, 5.9, 39]}, "c": {"300 K": [0.039, 0.41, 4.7, 21], "600 K": [0.042, 0.42, 4.1, 20], "900 K": [0.051, 0.36, 3.4, 18]}}, "undoped_seebeck_coefficient_microvolt_per_K": {"600 K": -458, "900 K": -380}, "undoped_seebeck_coefficient_with_scattering_by_density_of_states_microvolt_per_K": {"600 K": -647, "900 K": -477}, "undoped_seebeck_coefficient_by_axis_microvolt_per_K": {"a": {"600 K": -436, "900 K": -375}, "c": {"600 K": -545, "900 K": -398}}, "undoped_conductivity_over_relaxation_time_1e18_per_ohm_m_s": {"600 K": 0.0012, "900 K": 0.047}, "undoped_conductivity_over_relaxation_time_by_axis_1e18_per_ohm_m_s": {"a": {"600 K": 0.0015, "900 K": 0.056}, "c": {"600 K": 0.00074, "900 K": 0.03}}, "undoped_carriers_of_each_sign_per_cm3": {"600 K": 1.4e+16, "900 K": 7.2e+17}, "fermi_level_above_the_conduction_band_bottom_eV": {"300 K": [-0.05, 0.01, 0.12, 0.36], "600 K": [-0.18, -0.06, 0.08, 0.35], "900 K": [-0.32, -0.16, 0.03, 0.32]}, "conductivity_mass_in_electron_masses": {"300 K": [0.37, 0.38, 0.43, 0.73], "600 K": [0.43, 0.44, 0.48, 0.78], "900 K": [0.52, 0.52, 0.56, 0.88]}, "seebeck_mass_in_electron_masses": {"300 K": [0.6, 0.65, 0.81, 0.74], "600 K": [0.76, 0.77, 0.83, 0.78], "900 K": [0.82, 0.83, 0.85, 0.86]}, "highest_power_factor_over_relaxation_time_1e10_W_per_m_K2_s": {"300 K": 7.1, "600 K": 19, "900 K": 28}, "doping_at_that_power_factor_per_cm3": {"300 K": 8e+19, "600 K": 2e+20, "900 K": 2e+20}, "seebeck_coefficient_at_that_power_factor_microvolt_per_K": {"300 K": -117, "600 K": -146, "900 K": -162}, "gap_of_these_bands_eV": 0.88}, "ground_state": {"method": "r²SCAN", "program": "dft", "energy_above_hull_meV_per_atom": 21, "magnetic_order": "none"}, "notes_on_the_results": {"notes": ["The undoped crystal's own electrons and holes change the coefficient by 10 μV/K or more up to 10¹⁸ per cm³ at 900 K, and the second set's often at heavier doping and lower temperature too. Those values hang on the gap, and on giving electrons and holes the same relaxation time. HSE06 gives these bands a gap of 1.27 eV.", "The bands have a gap of 0.88 eV, against a gap of 0.92 eV without spin–orbit coupling.", "Within 0.3 eV of their bottom, the conduction bands have minima at Γ (one valley) and at the zone-boundary point k = (0, 0, 1) (one valley, shared by 2 bands, 0.05 eV higher). Here k is in the reciprocal axes of the conventional cell. Valleys with a barrier of under 15 meV between them count as one.", "The undoped values hang on the gap, and the coefficient above all on the assumption that electrons and holes have the same relaxation time. At 600 K they hold only for a perfect crystal, since a real one's defects can outnumber so few carriers. At 300 K the gap is too wide for the sums to give them."]}, "run_times": {"this_property": ["r²SCAN+SOC single point with band energies, 3 runs (12 atoms, 75 k-points): from 50 s (bands at 27 k-points) to 60 s (bands at 65 k-points) on 16 vCPUs (Intel Xeon), summing to 2.7 min.", "BoltzTraP2, band interpolation and Boltzmann transport (12 atoms, 32 bands, 101 irreducible k-points): 10 s on 4 vCPUs (AMD EPYC).", "BoltzTraP2, band interpolation and search for valleys (12 atoms, 32 bands, 101 irreducible k-points): 4 s on 4 vCPUs (AMD EPYC).", "Together these used 44 vCPU-minutes."]}}